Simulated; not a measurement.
{"formula": "RhSb3", "space_group": "Im-3", "property": "the gap, split-off energies, and Rashba and valley splittings of an insulator", "method": {"name": "a study of the band edges with spin–orbit coupling, starting from the crystal as relaxed in HSE06", "program": "dft", "settings": {"functional": "r2SCAN"}, "run_in": "r²SCAN with spin–orbit coupling", "as_run": ["The DFT code calculated the crystal again in r²SCAN with spin–orbit coupling, self-consistently and with no atom moved."], "in_general": "The DFT code finds the band edges self-consistently with spin–orbit coupling, on the ground state's structure. A Rashba or other linear coefficient is half the slope at which the spins' branches part, from where time reversal joins them. In r²SCAN, split-off energies lie typically 5% under the measurements in Carrier and Wei (arXiv:cond-mat/0403409). One giant Rashba splitting matches Sakano's photoemission (arXiv:1205.3005). The gaps are too narrow. The DFT code gives the levels and spins. Our own scripts take their differences and slopes, and take the crystal field out of a split-off energy by Hopfield's model."}, "notes": ["The DFT code calculated the crystal again in r²SCAN with spin–orbit coupling, self-consistently and with no atom moved."], "values": {"band_gap_with_spin–orbit_coupling_in_r²SCAN_in_eV": 0, "split-off_energy_of_the_valence_edge_in_r²SCAN_in_eV": null, "spin_splitting_at_the_valence_edge_in_r²SCAN_in_meV": null, "linear_coefficient_of_the_valence_edge's_spin_splitting_in_r²SCAN_in_eV_Å": null, "share_of_Rashba's_pattern_in_the_valence_edge's_spins_in_r²SCAN_in_%": null, "share_of_the_valence_edge's_spins_on_one_axis_in_r²SCAN_in_%": null, "overall_share_of_the_valence_edge's_spins_on_one_axis_in_r²SCAN_in_%": null, "split-off_energy_of_the_conduction_edge_in_r²SCAN_in_eV": null, "spin_splitting_at_the_conduction_edge_in_r²SCAN_in_meV": null, "linear_coefficient_of_the_conduction_edge's_spin_splitting_in_r²SCAN_in_eV_Å": null, "share_of_Rashba's_pattern_in_the_conduction_edge's_spins_in_r²SCAN_in_%": null, "share_of_the_conduction_edge's_spins_on_one_axis_in_r²SCAN_in_%": null, "overall_share_of_the_conduction_edge's_spins_on_one_axis_in_r²SCAN_in_%": null, "valley_splitting_of_the_valence_edge_in_r²SCAN_in_meV": null}, "structure": {"cell": {"a": 9.25}, "sites": [["Rh", "8c", 0.25, 0.25, 0.25], ["Sb", "24g", 0, 0.1543, 0.3401]], "relaxed_in": "HSE06", "starting_structure": "a measured one from the Crystallography Open Database"}, "notes_on_the_results": {"notes": ["Band gap with the coupling: none, or under 0.05 eV, against none without it. So the crystal has no band edges to tell of in this functional."]}, "run_times": {"this_calculation": ["r²SCAN+SOC single point with band energies (16 atoms, 4×4×4 k-mesh, with a search for the band edges over many further k-points): 9.2 min on 16 vCPUs (Intel Xeon)."]}}